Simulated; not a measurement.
{"formula": "Sc5Ga2Sn", "space_group": "I4/mcm", "property": "electric field gradients and quadrupole couplings", "method": {"name": "r²SCAN", "program": "dft", "known_error": "In our tests on 74 crystals, none a known magnet or with a U, 83 quadrupole couplings lay typically 10% from the measured ones, but small ones can be far off, and in four salts with nearly degenerate d orbitals Fe's Mössbauer splittings were mostly 1.6 to 3 times too large."}, "notes": ["The gradients are for atoms at rest. Vzz is the tensor's principal value of largest size. A coupling is the size of eQVzz/h, for the isotope's tabulated quadrupole moment Q (Stone, IAEA, INDC(NDS)-0833, 2021). A site's number counts its element's sites in the structure's order.", "Spin–orbit coupling is left out, which can move the gradients at and beside Sn. In our tests it moved some heavy elements' by next to nothing, and Bi's in Bi₂Se₃ by over half.", "The gradients are those of the magnetic state, whose order, uneven filling of the orbitals or slight distortion can give a site a gradient or an asymmetry that the structure's symmetry forbids. Where it makes a site's atoms differ, the largest is given. An NQR line leaves out the hyperfine field of that order, which would split it."], "caution": "Some of these results are doubtful; see the notes after them.", "structure": {"cell": {"a": 7.346, "c": 12.839}, "sites": [["Sc", "4c", 0, 0, 0], ["Sc", "16l", 0.1604, 0.6604, 0.1437], ["Ga", "8h", 0.3674, 0.8674, 0], ["Sn", "4a", 0, 0, 0.25]], "relaxed_in": "r²SCAN", "starting_structure": "a calculated one from the Alexandria database"}, "values": {"sites": {"Sc1": {"Vzz_1e21_V_per_m2": 5.31, "asymmetry": 0.0, "isotope": "45Sc", "quadrupole_coupling_size_MHz": 28.2, "highest_NQR_line_MHz": 6.05}, "Sc2": {"Vzz_1e21_V_per_m2": -0.76, "asymmetry": 0.62, "isotope": "45Sc", "quadrupole_coupling_size_MHz": 4.04, "highest_NQR_line_MHz": 0.831}, "Ga": {"Vzz_1e21_V_per_m2": 4.88, "asymmetry": 0.68, "Vzz_axis": "at right angles to c (towards a neighbouring Ga)", "isotope": "69Ga", "quadrupole_coupling_size_MHz": 20.2, "highest_NQR_line_MHz": 10.9}, "Sn": {"Vzz_1e21_V_per_m2": 1.93, "asymmetry": 0.0}}}, "ground_state": {"method": "r²SCAN", "program": "dft", "energy_above_hull_meV_per_atom": 0, "magnetic_order": "ferromagnetic", "kind_of_order_is_decided_in_this_method": false}, "notes_on_the_results": {"notes": ["By Löwdin's projections, Ga's p orbital along the axis of Vzz holds 0.83 electrons, and the two across it 1.04 each on average. These counts move charge from anions to cations, so they compare only between sites with like neighbours, and to about 0.03 electron. In our tests such counts followed large changes of a gradient, but not always those of about 10%.", "At Sc1, Sc2 and Sn, a coarser mesh of k-points may change the gradient by up to a quarter, or by 0.04 × 10²¹ V/m² where it is small.", "The remaining notes are on the crystal's structure and ground state.", "The magnetic order is undecided, since the lowest states are too close to rank with confidence. DFT often gives a metal weak moments that the real one lacks, so this one's may not be real."]}, "run_times": {"this_property": ["r²SCAN single point with electric field gradients, 2 runs (16 atoms, spin-polarised): 28 s (245 k-points) and 65 s (600 k-points) on 16 vCPUs (AMD EPYC).", "r²SCAN single point (16 atoms, 245 k-points, spin-polarised): 40 s on 16 vCPUs (AMD EPYC).", "Together these used 35 vCPU-minutes."]}}